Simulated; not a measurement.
{"formula": "BaCuSF", "space_group": "P4/nmm", "property": "Seebeck coefficient against doping and temperature", "of": {"carriers": "holes"}, "method": {"name": "Boltzmann equation at a constant relaxation time, on HSE06's bands with spin–orbit coupling, as our own script fitted them to its levels and r²SCAN's", "program": "The DFT code and BoltzTraP2 26.3.1", "known_error": "In our only tests with gaps over 1 eV in r²SCAN, on three oxides and TiCoSb, whose gaps reach 2.2 eV, it fell short of all 14 measured coefficients, typically by a third. Our checks add no k-points between the lines that a note describes, so a value can occasionally be off by several times what they show, above all where many bands cross near an edge, as in a supercell."}, "notes": ["Each mass is that of one parabolic band with as many holes and the same conductivity or Seebeck coefficient.", "While one sign of carrier conducts, the coefficient depends on how the relaxation time changes with energy, and not on its length. The second set of values has scattering in proportion to the density of states, which in doped crystals missed measurements by more, nearly always falling short, and sometimes had the wrong sign.", "The highest power factor is sought among the dopings of 10¹⁷ to 10²¹ per cm³ that give the coefficient the carriers' own sign, and leave the Fermi level within 0.5 eV of the gap.", "Doping only moves the Fermi level in the static crystal's bands, which is crude at 10²¹ per cm³. Phonon drag and polarons are left out, and whether the crystal can be so doped or so heated isn't calculated.", "The remaining notes are on the crystal's structure and ground state.", "r²SCAN puts Cu's and Ag's filled d levels too high, so such a compound's gap is typically 0.6 to 1.1 eV too narrow, and can close."], "caution": "Some of these results are doubtful; see the notes after them.", "structure": {"origin_choice": 2, "cell": {"a": 4.092, "c": 9.071}, "sites": [["Ba", "2c", 0.25, 0.25, 0.3209], ["Cu", "2a", 0.75, 0.25, 0], ["S", "2c", 0.25, 0.25, 0.8568], ["F", "2b", 0.75, 0.25, 0.5]], "relaxed_in": "r²SCAN", "starting_structure": "a calculated one from the Materials Project"}, "values": {"net_doping_per_cm3": [1e+18, 1e+19, 1e+20, 1e+21], "seebeck_coefficient_microvolt_per_K": {"300 K": [637, 439, 240, 59], "600 K": [694, 496, 298, 105], "900 K": [732, 533, 335, 142]}, "seebeck_coefficient_with_scattering_by_density_of_states_microvolt_per_K": {"300 K": [629, 431, 233, 51], "600 K": [683, 484, 286, 89], "900 K": [712, 513, 315, 115]}, "seebeck_coefficient_by_axis_microvolt_per_K": {"a": {"300 K": [637, 439, 240, 59], "600 K": [694, 496, 298, 105], "900 K": [731, 533, 335, 142]}, "c": {"300 K": [null, null, null, null], "600 K": [null, null, null, null], "900 K": [null, null, null, null]}}, "conductivity_over_relaxation_time_1e18_per_ohm_m_s": {"300 K": [0.025, 0.25, 2.5, 22], "600 K": [0.023, 0.23, 2.3, 21], "900 K": [0.021, 0.21, 2.1, 19]}, "conductivity_over_relaxation_time_by_axis_1e18_per_ohm_m_s": {"a": {"300 K": [0.037, 0.37, 3.7, 34], "600 K": [0.035, 0.35, 3.4, 31], "900 K": [0.032, 0.32, 3.1, 29]}, "c": {"300 K": [null, null, null, null], "600 K": [null, null, null, null], "900 K": [null, null, null, null]}}, "fermi_level_below_the_valence_band_top_eV": {"300 K": [-0.13, -0.07, -0.01, 0.12], "600 K": [-0.31, -0.19, -0.07, 0.11], "900 K": [-0.51, -0.33, -0.14, 0.08]}, "conductivity_mass_in_electron_masses": {"300 K": [1.1, 1.1, 1.1, 1.3], "600 K": [1.2, 1.2, 1.2, 1.3], "900 K": [1.3, 1.3, 1.3, 1.5]}, "seebeck_mass_in_electron_masses": {"300 K": [3.0, 3.0, 2.9, 2.0], "600 K": [2.4, 2.4, 2.3, 1.9], "900 K": [2.1, 2.1, 2.1, 1.9]}, "highest_power_factor_over_relaxation_time_1e10_W_per_m_K2_s": {"300 K": 16, "600 K": 29, "900 K": 40}, "doping_at_that_power_factor_per_cm3": {"300 K": 2e+20, "600 K": 4e+20, "900 K": 7e+20}, "seebeck_coefficient_at_that_power_factor_microvolt_per_K": {"300 K": 171, "600 K": 176, "900 K": 176}, "gap_of_these_bands_eV": 2.76}, "ground_state": {"method": "r²SCAN", "program": "dft", "energy_above_hull_meV_per_atom": 0, "magnetic_order": "none"}, "notes_on_the_results": {"notes": ["The bands are r²SCAN's, corrected by a fit to HSE06's own levels at 49 k-points. Near the edges the fit misses a point that is left out of it by about 2 meV, on average.", "The bands have a gap of 2.76 eV, against a gap of 1.84 eV in r²SCAN with spin–orbit coupling.", "Within 0.3 eV of their top, the valence bands have maxima at Γ (one valley, shared by 2 bands).", "The sums count the calculated bands' states within 1.2 eV of the band edges, with BoltzTraP2's limit on the Fermi function's argument (fd._FD_XMAX) set to 60. For the second set, our script finds the mean squared velocity at each energy in bins of 0.005 meV, on up to eight randomly shifted k-meshes.", "BoltzTraP2 interpolated the bands from 419 k-points that symmetry leaves distinct, and misses further points near the edges by about 1 meV. The crystal's lattice planes lie up to 9.1 Å apart, so each k-point near a band edge was put on a line of 16 across the zone, at right angles to those planes. As a check, the sums were repeated with lines of half as many, and with a Fourier series that is smoother from one line to the next, each time with other random shifts. That changes the given tables of Seebeck coefficients and conductivities by 5% or less, with a coefficient's size taken as at least 86 μV/K and at most 500. Any that it changes by over 5%, or doesn't give, is null, as is an axis's coefficient wherever its conductivity is. So is any mass or power factor that rests on one, or itself changes by over 10%, or whose best doping isn't settled. The values along an axis are null wherever it conducts under 2% as well as the best, since the fit's errors of a few meV can exceed the bands' own dispersion along it.", "The values without an axis are for grains of all orientations side by side. It can conduct under 5% as well along c as it does at best, so the coefficient there is of little use."]}, "run_times": {"this_property": ["r²SCAN+SOC single point with band energies, 6 runs (8 atoms, 64 k-points): from 10 s (bands at 40 k-points) to 42 s (bands at 132 k-points) on 16 vCPUs, summing to 2.2 min.", "r²SCAN+SOC single point with band energies (8 atoms, 64 k-points, bands at 10 k-points): 15 s on 4 vCPUs (AMD EPYC).", "Gaussian-process model of a hybrid's correction to the bands, 3 runs: 1 to 2 s each on 4 vCPUs (Intel Xeon), summing to 4 s.", "HSE06+SOC single point with band energies, 2 runs (8 atoms, 32 k-points, light settings): 70 s (bands at 17 k-points) and 92 s (bands at 22 k-points) on 16 vCPUs (AMD EPYC).", "BoltzTraP2, band interpolation and Boltzmann transport, 3 runs (8 atoms, 8 bands): from 20 s (230 irreducible k-points) to 23 s (419 irreducible k-points) on 4 vCPUs (AMD EPYC), summing to 66 s.", "BoltzTraP2, band interpolation and search for valleys (8 atoms, 8 bands, 161 irreducible k-points): 4 s on 4 vCPUs (AMD EPYC).", "Together these used 85 vCPU-minutes."]}}